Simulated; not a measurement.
{"molecule": "TeH(CF3)", "what": "The cross section and rate for the ionisation of hydrido(trifluoromethyl)tellurium by electrons, with its polarisability, in the gas", "formula": "CHF3Te", "ligands": {"CF3": "trifluoromethyl"}, "about": "Each species is calculated as one molecule in vacuum, in its lowest form found. Molecules are chosen to fill series, and some have never been made.", "series": ["The ions of MH(CF3), in the gas", "The ions of Te(CF3)X, in the gas", "The ions of TeHX, in the gas", "The ions of TeH₂₋ₙ(CF3)ₙ, in the gas"], "method": {"structure": "The lowest form found of the neutral, a singlet, from starts that the learned potential OrbMol-v2 proposed. It was relaxed in ωB97X-D3(BJ), in PySCF.", "cross_section": "The binary-encounter-Bethe (BEB) model of Kim and Rudd (Phys. Rev. A 50, 3954), a formula with no fitted constant, on the binding and kinetic energies of Hartree–Fock orbitals from PySCF 2.15.1. Those are in def2-TZVP. The level with the largest share (93%) of the orbital that ωB97X-D3(BJ)'s ion lacks is moved to ωB97M-V's vertical ionisation energy, as is any that lies above that, and the others keep Hartree–Fock's energies, which are often too deep. The rates depend strongly on those levels, so they're rougher than the peak. It's the total over all the ions that a collision gives, but leaves out excitation followed by autoionisation. Orbitals of like energies are listed together. Atoms beyond Ne have that basis uncontracted, and SBKJC core potentials, after Huo and Kim (Chem. Phys. Lett. 319, 576). Ionisation from those cores is left out.", "on_G₀W₀'s_levels": "The same sum, on ωB97X-D3(BJ)'s orbitals in that basis, with their binding energies from PySCF's G₀W₀ (density-fitted, by analytic continuation), and with no level moved. Each estimates a band of the photoelectron spectrum, without spin–orbit coupling, though beyond about 20 eV a real band often breaks up into satellites. Levels that DFT puts deeper than 40 eV only keep DFT's energies, and are marked so. A level's make-up is Löwdin's, in the free atoms' orbitals.", "dipole_and_polarisability": "ωB97M-V without its VV10 term, in PySCF, with all electrons in x2c-TZVPPall and diffuse functions. The polarisability is the electronic part alone, from the dipole in small static fields."}, "checks_against_measurements": ["On 13 measured peak cross sections of main-group molecules (etchants, CO2 and halides of Si, Ga, Ge and Sn), BEB on Hartree–Fock's levels is off by a mean of 1.54 Å² (20.6%), and it misses the limits that were set beforehand (20% in values, 50% in their differences, and 85% of those with the right sign). Its mean signed error is -9.8%, and its largest is 3.71 Å². Its differences between related molecules are 38% off, and 10 of the 11 that are clearly not zero have the right sign. On those 13, BEB on G₀W₀'s levels is off by 22.7%, and misses the limits too. On 7 more (alcohols, oxides of nitrogen and C2H2), which are too few to judge, the two are off by 12.5% and 20.6%, or 16.1% and 19.5% with a rough value for SiMe4.", "The rates, and the cross sections away from the peak, aren't checked.", "On 240 measured photoelectron bands up to 20 eV, of 50 small closed-shell molecules with no metal (matched in order), G₀W₀ is off by a mean of 0.24 eV (1.6%) and at most 1.0 eV, which passes the limit of 3% that was set beforehand. On 58 measured first bands of closed shells, many with heavy atoms, G₀W₀ is off by a mean of 0.15 eV (1.3%) and at most 0.5 eV, which passes the limit of 3% that was set beforehand. Radicals' aren't checked.", "On 16 measured polarisabilities (of hydrides, halides, three metallocenes and OsO4), ωB97M-V is off by a mean of 0.31 Å³ (3.6%), which passes the limit of 6% that was set beforehand, as do its trends. It had no case like this one, so this counts as unchecked."], "vertical_ionisation_energy_eV": {"ωB97M-V": 9.37, "PBE0-D3(BJ)": 9.32, "r²SCAN-D4": 9.26, "B2GP-PLYP-D3(BJ)": 9.34, "CCSD(T)": 9.41}, "Hartree–Fock_orbitals_[binding_eV,kinetic_eV,electrons]": [[9.3, 12.9, 2, "moved to the ionisation energy"], [12.4, 29.4, 2], [14.0, 32.8, 2], [17.8, 94.6, 2], [18.3, 90.9, 4], [19.4, 84.9, 4], [20.7, 51.9, 2], [22.5, 75.7, 4], [24.0, 39.0, 2], [26.8, 68.5, 2], [44.6, 105.3, 4], [47.2, 91.6, 2], [313.4, 436.6, 2], [716.8, 1013.4, 6]], "BEB_cross_section_Å²": {"10 eV": 0.152, "12 eV": 0.643, "15 eV": 1.53, "20 eV": 2.95, "30 eV": 5.51, "50 eV": 7.91, "70 eV": 8.64, "100 eV": 8.7, "200 eV": 7.33, "500 eV": 4.57, "1000 eV": 2.85}, "its_peak": {"eV": 86, "Å²": 8.76}, "BEB_rate_coefficient_for_Maxwellian_electrons_m³_per_s": {"kT = 2 eV": {"value": 3e-16, "with_the_methods'_highest_and_lowest_ionisation_energies": [3e-16, 3.2e-16]}, "kT = 3 eV": {"value": 2.1e-15, "with_the_methods'_highest_and_lowest_ionisation_energies": [2e-15, 2.2e-15]}, "kT = 5 eV": {"value": 1.2e-14, "with_the_methods'_highest_and_lowest_ionisation_energies": [1.2e-14, 1.2e-14]}, "kT = 10 eV": {"value": 5.8e-14, "with_the_methods'_highest_and_lowest_ionisation_energies": [5.8e-14, 5.9e-14]}}, "on_G₀W₀'s_levels": {"G₀W₀_levels_[binding_eV,kinetic_eV,electrons,make-up]": [[9.2, 14.3, 2, "96% Te 5p"], [11.9, 41.9, 2, "46% Te 5p, 26% F 2p"], [13.2, 29.9, 2, "39% Te 5p, 32% H 1s"], [15.3, 96.6, 2, "100% F 2p"], [16.0, 90.5, 4, "97% F 2p"], [17.0, 85.3, 4, "99% F 2p"], [18.5, 53.5, 2, "54% F 2p"], [20.3, 77.5, 4, "75% F 2p"], [21.6, 46.1, 2, "35% F 2p, 34% Te 5s"], [23.5, 56.8, 2, "32% F 2p, 22% Te 5s"], [38.3, 105.7, 4, "82% F 2s"], [40.9, 89.9, 2, "69% F 2s, 20% C 2s"], [286.9, 436.0, 2, "100% C 1s", "DFT's"], [675.0, 1012.8, 6, "100% F 1s", "DFT's"]], "BEB_cross_section_Å²": {"10 eV": 0.194, "12 eV": 0.691, "15 eV": 1.65, "20 eV": 3.42, "30 eV": 6.42, "50 eV": 9.06, "70 eV": 9.85, "100 eV": 9.87, "200 eV": 8.29, "500 eV": 5.15, "1000 eV": 3.2}, "its_peak": {"eV": 84, "Å²": 9.96}, "BEB_rate_coefficient_for_Maxwellian_electrons_m³_per_s": {"kT = 2 eV": 3.4e-16, "kT = 3 eV": 2.3e-15, "kT = 5 eV": 1.4e-14, "kT = 10 eV": 6.7e-14}, "agreement": "Its first level, at 9.21 eV, is 2% below ωB97M-V's vertical ionisation energy without its spin–orbit shift. Its peak is 14% above that on Hartree–Fock's levels, and its rate at kT = 3 eV is 12% above theirs."}, "in_ωB97M-V": {"dipole_moment_D": 1.81, "mean_polarisability_Å³": 8.4}, "atoms_in_ωB97X-D3(BJ)_Å": "Te 0.000 0.000 0.000; H -1.644 -0.126 -0.023; F -0.775 2.081 1.936; C -0.072 0.940 1.939; F 1.184 1.234 2.318; F -0.607 0.149 2.879", "run_times": ["ωB97X-D3(BJ) relaxations of a neutral species, with its vibrations, and its single points in four functionals and with spin–orbit coupling, and its ions at that structure, its Hartree–Fock orbitals and its dipole in small fields, in PySCF (6 atoms): 355 s on 4 vCPUs (Intel Xeon).", "ωB97X-D3(BJ) single points of a neutral and its cation, with the neutral's Hartree–Fock orbitals and G0W0 levels, in PySCF (6 atoms): 35 s on 4 vCPUs (Intel Xeon)."]}